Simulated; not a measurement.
{"formula": "Bi3SbO7", "space_group": "P-1", "property": "Mössbauer parameters", "of": {"nucleus": "121Sb"}, "method": {"name": "r²SCAN", "program": "dft", "known_error": "In our tests its isomer shifts missed 16 measured ones by 0.5 mm/s on average, and its quadrupole couplings missed 83 measured ones of various elements, three of them Sb's, by 10% in the median."}, "notes": ["The parameters are for atoms at rest. Velocities are for the γ ray of 37.13 keV. The coupling is eQVzz, for the ground level's tabulated quadrupole moment Q of −543 mb (Stone, IAEA, INDC(NDS)-0833, 2021). A site's number counts its element's sites in the structure's order.", "The isomer shift is against InSb, from the density at the nucleus by a straight line that is fitted to the measured shifts of 16 sites. In our tests that line put InSb itself at +0.47 mm/s, and not at zero. How well it ranks similar crystals hasn't been tested.", "Spin–orbit coupling is left out, which can move the gradients at and beside Bi and Sb. In our tests it moved some heavy elements' by next to nothing, and Bi's in Bi₂Se₃ by over half.", "The remaining notes are on the crystal's structure and ground state.", "With spin–orbit coupling a gap in r²SCAN is usually too narrow, so it needn't be nearer the real one than the gap without."], "values": {"sites": {"Sb1": {"isomer_shift_mm_per_s": 7.96, "quadrupole_coupling_mm_per_s": -5.29, "Vzz_1e21_V_per_m2": 12.1, "asymmetry": 0.73, "Vzz_axis": "towards a neighbouring O"}, "Sb2": {"isomer_shift_mm_per_s": 8.04, "quadrupole_coupling_mm_per_s": -3.84, "Vzz_1e21_V_per_m2": 8.75, "asymmetry": 0.26, "Vzz_axis": "towards a neighbouring O"}}, "mean_isomer_shift_mm_per_s": 8.0}, "structure": {"cell": {"a": 6.643, "b": 7.032, "c": 7.62, "alpha": 73.5, "beta": 89.24, "gamma": 75.84}, "sites": [["Bi", "2i", 0.2611, 0.543, 0.3678], ["Bi", "2i", 0.2647, 0.4962, 0.8777], ["Bi", "2i", 0.4883, 0.009, 0.2557], ["Sb", "1a", 0, 0, 0], ["Sb", "1b", 0, 0, 0.5], ["O", "2i", 0.0942, 0.9279, 0.2687], ["O", "2i", 0.1118, 0.7026, 0.6189], ["O", "2i", 0.1141, 0.7017, 0.0355], ["O", "2i", 0.2738, 0.0576, 0.524], ["O", "2i", 0.2741, 0.0499, 0.9424], ["O", "2i", 0.4703, 0.3775, 0.1839], ["O", "2i", 0.4722, 0.3381, 0.6371]], "relaxed_in": "r²SCAN", "starting_structure": "a measured one from the Crystallography Open Database"}, "ground_state": {"method": "r²SCAN", "program": "dft", "energy_above_hull_meV_per_atom": 0, "magnetic_order": "none"}, "notes_on_the_results": {"notes": ["By Löwdin's projections, Sb1's valence shell holds 1.00 s and 1.78 p electrons, of which the p orbital along the axis of Vzz holds 0.58 electrons, and the two across it 0.60 each on average; Sb2's valence shell holds 1.00 s and 1.77 p electrons, of which the p orbital along the axis of Vzz holds 0.58 electrons, and the two across it 0.60 each on average. These counts move charge from anions to cations, so they compare only between sites with like neighbours, and to about 0.03 electron. In our tests an imbalance of under 0.2 electron followed the gradient poorly. In a few test crystals an s electron was worth about −19 mm/s of shift, and a p electron +1.", "The remaining notes are on the crystal's structure and ground state.", "Without spin–orbit coupling, a wide gap in r²SCAN of an oxide of Bi is typically within about 10% of the measured edge of absorption."]}, "run_times": {"this_property": ["r²SCAN single point with electric field gradients (22 atoms, 120 k-points): 14 s on 16 vCPUs (AMD EPYC).", "r²SCAN single point (22 atoms, 120 k-points): 18 s on 16 vCPUs (AMD EPYC).", "Together these used 8.5 vCPU-minutes."]}}